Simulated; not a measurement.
{"series": "Hf0.5Zr0.5O2 with n Lu on cation sites and n Ta on cation sites, in a cell of 32 formula units, stress-free", "what_changes": "the number n", "about": "These values are gathered from the members' own records, and the series may have further members that aren't given here. A pair of members is compared in the methods that have both. The methods disagree on it if two put it in opposite orders, each by more than any stated margin, and it's otherwise too close to tell if one is within that margin. Signs are counted likewise. A percentage is null where the mean size is within the margin. Agreement between methods doesn't show that they're right.", "quantities": [{"quantity": "the monoclinic (P2₁/c) phase's energy over the polar phase's, in meV per formula unit", "methods_and_checks": ["DFT, from structures that the learned potential PET-MAD proposed. Each semilocal functional has its own relaxations, and any other method is a single point on those of r²SCAN+rVV10. The nearest checks against measurements follow, for r²SCAN+rVV10. The tetragonal phase's energy over the monoclinic's at 0 K, against the heats of that change in hot HfO2 and ZrO2: 28% too high on 2 values (mark 30%); the change is 98% off. This missed our marks. Whether the dopants with which one lab found a high remanent polarisation (Y, La, Sr, Ba, Nd, Sm and Er) favour polar over monoclinic HfO2, at 6.25%, more than those with a low one (Al, Ga, In, Mg, Co and Ni): 42 of 42 pairs go the right way. This met our marks. The order within either group wasn't tested. Which way HfO2's phases move with more Y, Sr, Ba, Mg or Ce, against experiment: 5 of 6 go the right way. This met our marks. The wrong one is Mg's."], "members": [{"member": "n = 0 (Hf16Zr16O64)", "r²SCAN+rVV10": -38.9, "r²SCAN": -55.7, "PBEsol": -56.4, "LDA": -44.2, "HSE06": -65.6}, {"member": "n = 1 (Hf15Zr15LuTaO64)", "r²SCAN+rVV10": -37.2, "r²SCAN": -53.7, "PBEsol": -54.7, "LDA": -42.8, "HSE06": -63.1}, {"member": "n = 2 (Hf14Zr14Lu2Ta2O64)", "r²SCAN+rVV10": -35.4, "r²SCAN": -52.1, "PBEsol": -53.1, "LDA": -41.1, "HSE06": -61.5}, {"member": "n = 4 (Hf12Zr12Lu4Ta4O64)", "r²SCAN+rVV10": -28.7, "r²SCAN": -44.7, "PBEsol": -46.7, "LDA": -35.3, "HSE06": -52.8}], "agreement": {"margin": 2.0, "all methods": {"on_each_member's_sign": {"agree": 4, "disagree": 0}, "on_each_pair's_order": {"agree": 4, "disagree": 0, "too_close_to_tell": 2}}, "r²SCAN against r²SCAN+rVV10": {"on_each_member's_sign": {"agree": 4, "disagree": 0}, "on_each_pair's_order": {"agree": 4, "disagree": 0, "too_close_to_tell": 2}, "mean_difference": -16.5, "mean_absolute_difference_as_percent_of_the_mean_size": 47.1, "mean_absolute_difference_in_changes_between_members_as_percent_of_their_mean_size": 8.0}, "PBEsol against r²SCAN+rVV10": {"on_each_member's_sign": {"agree": 4, "disagree": 0}, "on_each_pair's_order": {"agree": 4, "disagree": 0, "too_close_to_tell": 2}, "mean_difference": -17.7, "mean_absolute_difference_as_percent_of_the_mean_size": 50.4, "mean_absolute_difference_in_changes_between_members_as_percent_of_their_mean_size": 5.2}, "LDA against r²SCAN+rVV10": {"on_each_member's_sign": {"agree": 4, "disagree": 0}, "on_each_pair's_order": {"agree": 4, "disagree": 0, "too_close_to_tell": 2}, "mean_difference": -5.8, "mean_absolute_difference_as_percent_of_the_mean_size": 16.5, "mean_absolute_difference_in_changes_between_members_as_percent_of_their_mean_size": 12.3}, "HSE06 against r²SCAN+rVV10": {"on_each_member's_sign": {"agree": 4, "disagree": 0}, "on_each_pair's_order": {"agree": 4, "disagree": 0, "too_close_to_tell": 2}, "mean_difference": -25.7, "mean_absolute_difference_as_percent_of_the_mean_size": 73.3, "mean_absolute_difference_in_changes_between_members_as_percent_of_their_mean_size": 24.7}}}, {"quantity": "the tetragonal (P4₂/nmc) phase's energy over the polar phase's, in meV per formula unit", "methods_and_checks": ["DFT, from structures that the learned potential PET-MAD proposed. Each semilocal functional has its own relaxations, and any other method is a single point on those of r²SCAN+rVV10. The nearest checks against measurements follow, for r²SCAN+rVV10. The tetragonal phase's energy over the monoclinic's at 0 K, against the heats of that change in hot HfO2 and ZrO2: 28% too high on 2 values (mark 30%); the change is 98% off. This missed our marks. Whether the dopants with which one lab found a high remanent polarisation (Y, La, Sr, Ba, Nd, Sm and Er) favour polar over monoclinic HfO2, at 6.25%, more than those with a low one (Al, Ga, In, Mg, Co and Ni): 42 of 42 pairs go the right way. This met our marks. The order within either group wasn't tested. Which way HfO2's phases move with more Y, Sr, Ba, Mg or Ce, against experiment: 5 of 6 go the right way. This met our marks. The wrong one is Mg's."], "members": [{"member": "n = 0 (Hf16Zr16O64)", "r²SCAN+rVV10": 53.9, "r²SCAN": 56.4, "PBEsol": 50.5, "LDA": 39.2, "HSE06": 54.2}, {"member": "n = 1 (Hf15Zr15LuTaO64)", "r²SCAN+rVV10": 51.1, "r²SCAN": 53.0, "PBEsol": 48.5, "LDA": 38.0, "HSE06": 51.1}, {"member": "n = 2 (Hf14Zr14Lu2Ta2O64)", "r²SCAN+rVV10": 45.1, "r²SCAN": 46.0, "PBEsol": 43.5, "LDA": 33.5, "HSE06": 44.1}, {"member": "n = 4 (Hf12Zr12Lu4Ta4O64)", "r²SCAN+rVV10": 20.5, "r²SCAN": 20.6, "PBEsol": 21.3, "LDA": 15.9, "HSE06": 17.1}], "agreement": {"margin": 2.0, "all methods": {"on_each_member's_sign": {"agree": 4, "disagree": 0}, "on_each_pair's_order": {"agree": 5, "disagree": 0, "too_close_to_tell": 1}}, "r²SCAN against r²SCAN+rVV10": {"on_each_member's_sign": {"agree": 4, "disagree": 0}, "on_each_pair's_order": {"agree": 6, "disagree": 0}, "mean_difference": 1.35, "mean_absolute_difference_as_percent_of_the_mean_size": 3.2, "mean_absolute_difference_in_changes_between_members_as_percent_of_their_mean_size": 7.7}, "PBEsol against r²SCAN+rVV10": {"on_each_member's_sign": {"agree": 4, "disagree": 0}, "on_each_pair's_order": {"agree": 5, "disagree": 0, "too_close_to_tell": 1}, "mean_difference": -1.7, "mean_absolute_difference_as_percent_of_the_mean_size": 4.9, "mean_absolute_difference_in_changes_between_members_as_percent_of_their_mean_size": 12.8}, "LDA against r²SCAN+rVV10": {"on_each_member's_sign": {"agree": 4, "disagree": 0}, "on_each_pair's_order": {"agree": 5, "disagree": 0, "too_close_to_tell": 1}, "mean_difference": -11.0, "mean_absolute_difference_as_percent_of_the_mean_size": 25.8, "mean_absolute_difference_in_changes_between_members_as_percent_of_their_mean_size": 29.9}, "HSE06 against r²SCAN+rVV10": {"on_each_member's_sign": {"agree": 4, "disagree": 0}, "on_each_pair's_order": {"agree": 6, "disagree": 0}, "mean_difference": -1.02, "mean_absolute_difference_as_percent_of_the_mean_size": 2.8, "mean_absolute_difference_in_changes_between_members_as_percent_of_their_mean_size": 11.4}}}, {"quantity": "the polar phase's gap, in eV", "methods_and_checks": ["DFT, from structures that the learned potential PET-MAD proposed. Each semilocal functional has its own relaxations, and any other method is a single point on those of r²SCAN+rVV10. The gap counts a defect's level. The nearest checks against measurements follow. The HSE06 gap, against a film of Hf0.5Zr0.5O2: 6% too high on 1 value (mark 10%). This met our marks."], "members": [{"member": "n = 0 (Hf16Zr16O64)", "r²SCAN+rVV10": 4.58, "r²SCAN": 4.58, "PBEsol": 4.03, "LDA": 4.05, "HSE06": 5.72}, {"member": "n = 1 (Hf15Zr15LuTaO64)", "r²SCAN+rVV10": 4.19, "r²SCAN": 4.2, "PBEsol": 3.69, "LDA": 3.68, "HSE06": 5.34}, {"member": "n = 2 (Hf14Zr14Lu2Ta2O64)", "r²SCAN+rVV10": 4.18, "r²SCAN": 4.18, "PBEsol": 3.68, "LDA": 3.67, "HSE06": 5.33}, {"member": "n = 4 (Hf12Zr12Lu4Ta4O64)", "r²SCAN+rVV10": 4.0, "r²SCAN": 4.03, "PBEsol": 3.53, "LDA": 3.5, "HSE06": 5.2}], "agreement": {"margin": 0.03, "all methods": {"on_each_member's_sign": {"agree": 4, "disagree": 0}, "on_each_pair's_order": {"agree": 5, "disagree": 0, "too_close_to_tell": 1}}, "r²SCAN against r²SCAN+rVV10": {"on_each_member's_sign": {"agree": 4, "disagree": 0}, "on_each_pair's_order": {"agree": 5, "disagree": 0, "too_close_to_tell": 1}, "mean_difference": 0.01, "mean_absolute_difference_as_percent_of_the_mean_size": 0.2, "mean_absolute_difference_in_changes_between_members_as_percent_of_their_mean_size": 5.7}, "PBEsol against r²SCAN+rVV10": {"on_each_member's_sign": {"agree": 4, "disagree": 0}, "on_each_pair's_order": {"agree": 5, "disagree": 0, "too_close_to_tell": 1}, "mean_difference": -0.505, "mean_absolute_difference_as_percent_of_the_mean_size": 11.9, "mean_absolute_difference_in_changes_between_members_as_percent_of_their_mean_size": 13.7}, "LDA against r²SCAN+rVV10": {"on_each_member's_sign": {"agree": 4, "disagree": 0}, "on_each_pair's_order": {"agree": 5, "disagree": 0, "too_close_to_tell": 1}, "mean_difference": -0.513, "mean_absolute_difference_as_percent_of_the_mean_size": 12.1, "mean_absolute_difference_in_changes_between_members_as_percent_of_their_mean_size": 5.1}, "HSE06 against r²SCAN+rVV10": {"on_each_member's_sign": {"agree": 4, "disagree": 0}, "on_each_pair's_order": {"agree": 5, "disagree": 0, "too_close_to_tell": 1}, "mean_difference": 1.16, "mean_absolute_difference_as_percent_of_the_mean_size": 27.4, "mean_absolute_difference_in_changes_between_members_as_percent_of_their_mean_size": 10.3}}}, {"quantity": "the barrier to uniform reversal by the tetragonal structure, in meV per formula unit", "methods_and_checks": ["DFT, from structures that the learned potential PET-MAD proposed. Each semilocal functional has its own relaxations, and any other method is a single point on those of r²SCAN+rVV10. A barrier is its top over the starting state, so it leaves out the larger climb from any lower structure on the way. Barriers have no measured values. The nearest checks against measurements follow, for r²SCAN+rVV10. The steepest slope of a uniform reversal's energy against its polarisation, on the route where it's least, against the coercive fields along c of (111) HfO2 films with Ce, Y or Zr: 7.7 times as large on 5 values (mark 50%). This missed our marks. Films switch by nuclei and moving walls."], "members": [{"member": "n = 0 (Hf16Zr16O64)", "r²SCAN+rVV10": 62.2, "r²SCAN": 61.1, "PBEsol": 59.2, "LDA": 56.9, "HSE06": 59.4}, {"member": "n = 1 (Hf15Zr15LuTaO64)", "r²SCAN+rVV10": 59.4, "r²SCAN": 58.7, "PBEsol": 56.9, "LDA": 55.0, "HSE06": 56.3}, {"member": "n = 2 (Hf14Zr14Lu2Ta2O64)", "r²SCAN+rVV10": 58.3, "r²SCAN": 57.0, "PBEsol": 55.8, "LDA": 52.1, "HSE06": 54.8}, {"member": "n = 4 (Hf12Zr12Lu4Ta4O64)", "r²SCAN+rVV10": 52.8, "r²SCAN": 49.6, "PBEsol": 51.7, "LDA": 52.4, "HSE06": 47.4}], "agreement": {"margin": 2.0, "all methods": {"on_each_member's_sign": {"agree": 4, "disagree": 0}, "on_each_pair's_order": {"agree": 3, "disagree": 0, "too_close_to_tell": 3}}, "r²SCAN against r²SCAN+rVV10": {"on_each_member's_sign": {"agree": 4, "disagree": 0}, "on_each_pair's_order": {"agree": 5, "disagree": 0, "too_close_to_tell": 1}, "mean_difference": -1.57, "mean_absolute_difference_as_percent_of_the_mean_size": 2.7, "mean_absolute_difference_in_changes_between_members_as_percent_of_their_mean_size": 26.3}, "PBEsol against r²SCAN+rVV10": {"on_each_member's_sign": {"agree": 4, "disagree": 0}, "on_each_pair's_order": {"agree": 5, "disagree": 0, "too_close_to_tell": 1}, "mean_difference": -2.27, "mean_absolute_difference_as_percent_of_the_mean_size": 3.9, "mean_absolute_difference_in_changes_between_members_as_percent_of_their_mean_size": 19.5}, "LDA against r²SCAN+rVV10": {"on_each_member's_sign": {"agree": 4, "disagree": 0}, "on_each_pair's_order": {"agree": 3, "disagree": 0, "too_close_to_tell": 3}, "mean_difference": -4.07, "mean_absolute_difference_as_percent_of_the_mean_size": 7.0, "mean_absolute_difference_in_changes_between_members_as_percent_of_their_mean_size": 62.5}, "HSE06 against r²SCAN+rVV10": {"on_each_member's_sign": {"agree": 4, "disagree": 0}, "on_each_pair's_order": {"agree": 5, "disagree": 0, "too_close_to_tell": 1}, "mean_difference": -3.7, "mean_absolute_difference_as_percent_of_the_mean_size": 6.4, "mean_absolute_difference_in_changes_between_members_as_percent_of_their_mean_size": 28.0}}}, {"quantity": "the barrier to uniform reversal across the cation planes, in meV per formula unit", "methods_and_checks": ["DFT, from structures that the learned potential PET-MAD proposed. Each semilocal functional has its own relaxations, and any other method is a single point on those of r²SCAN+rVV10. A barrier is its top over the starting state, so it leaves out the larger climb from any lower structure on the way. Barriers have no measured values. The nearest checks against measurements follow, for r²SCAN+rVV10. The steepest slope of a uniform reversal's energy against its polarisation, on the route where it's least, against the coercive fields along c of (111) HfO2 films with Ce, Y or Zr: 7.7 times as large on 5 values (mark 50%). This missed our marks. Films switch by nuclei and moving walls."], "members": [{"member": "n = 0 (Hf16Zr16O64)", "r²SCAN+rVV10": 148.2, "r²SCAN": 161.8, "PBEsol": 152.4, "LDA": 148.3, "HSE06": 181.5}, {"member": "n = 1 (Hf15Zr15LuTaO64)", "r²SCAN+rVV10": 148.7, "r²SCAN": 162.1, "PBEsol": 151.5, "LDA": 146.5, "HSE06": 181.1}, {"member": "n = 2 (Hf14Zr14Lu2Ta2O64)", "r²SCAN+rVV10": 146.3, "r²SCAN": 159.0, "PBEsol": 149.6, "LDA": 146.8, "HSE06": 177.6}, {"member": "n = 4 (Hf12Zr12Lu4Ta4O64)", "r²SCAN+rVV10": 143.0, "r²SCAN": 154.6, "PBEsol": 145.6, "LDA": 144.2, "HSE06": 172.1}], "agreement": {"margin": 2.0, "all methods": {"on_each_member's_sign": {"agree": 4, "disagree": 0}, "on_each_pair's_order": {"agree": 3, "disagree": 0, "too_close_to_tell": 3}}, "r²SCAN against r²SCAN+rVV10": {"on_each_member's_sign": {"agree": 4, "disagree": 0}, "on_each_pair's_order": {"agree": 4, "disagree": 0, "too_close_to_tell": 2}, "mean_difference": 12.8, "mean_absolute_difference_as_percent_of_the_mean_size": 8.8, "mean_absolute_difference_in_changes_between_members_as_percent_of_their_mean_size": 35.3}, "PBEsol against r²SCAN+rVV10": {"on_each_member's_sign": {"agree": 4, "disagree": 0}, "on_each_pair's_order": {"agree": 3, "disagree": 0, "too_close_to_tell": 3}, "mean_difference": 3.23, "mean_absolute_difference_as_percent_of_the_mean_size": 2.2, "mean_absolute_difference_in_changes_between_members_as_percent_of_their_mean_size": 27.9}, "LDA against r²SCAN+rVV10": {"on_each_member's_sign": {"agree": 4, "disagree": 0}, "on_each_pair's_order": {"agree": 3, "disagree": 0, "too_close_to_tell": 3}, "mean_difference": -0.1, "mean_absolute_difference_as_percent_of_the_mean_size": 0.7, "mean_absolute_difference_in_changes_between_members_as_percent_of_their_mean_size": 55.8}, "HSE06 against r²SCAN+rVV10": {"on_each_member's_sign": {"agree": 4, "disagree": 0}, "on_each_pair's_order": {"agree": 4, "disagree": 0, "too_close_to_tell": 2}, "mean_difference": 31.5, "mean_absolute_difference_as_percent_of_the_mean_size": 21.5, "mean_absolute_difference_in_changes_between_members_as_percent_of_their_mean_size": 72.1}}}, {"quantity": "the barrier on the lowest free path found, in meV per formula unit", "methods_and_checks": ["DFT, from structures that the learned potential PET-MAD proposed. Each semilocal functional has its own relaxations, and any other method is a single point on those of r²SCAN+rVV10. A barrier is its top over the starting state, so it leaves out the larger climb from any lower structure on the way. On a free path the rows of atoms needn't reverse in step, so its barrier depends on the cell's size. The main method is r²SCAN+rVV10. The other methods have only the saddle that is highest in the main one. Barriers have no measured values. The nearest checks against measurements follow, for r²SCAN+rVV10. The steepest slope of a uniform reversal's energy against its polarisation, on the route where it's least, against the coercive fields along c of (111) HfO2 films with Ce, Y or Zr: 7.7 times as large on 5 values (mark 50%). This missed our marks. Films switch by nuclei and moving walls."], "members": [{"member": "n = 0 (Hf16Zr16O64)", "r²SCAN+rVV10": 56.8, "r²SCAN": 61.4, "PBEsol": 56.3, "LDA": 55.9}, {"member": "n = 1 (Hf15Zr15LuTaO64)", "r²SCAN+rVV10": 54.5, "r²SCAN": 54.6, "PBEsol": 51.9, "LDA": 46.6, "HSE06": 52.7}, {"member": "n = 2 (Hf14Zr14Lu2Ta2O64)", "note": "Its rows are in step at its top.", "r²SCAN+rVV10": 53.1, "r²SCAN": 51.7, "PBEsol": 51.1, "LDA": 49.0, "HSE06": 49.6}, {"member": "n = 4 (Hf12Zr12Lu4Ta4O64)", "r²SCAN+rVV10": 42.4, "r²SCAN": 36.8, "PBEsol": 41.4, "LDA": 40.8, "HSE06": 33.3}]}, {"quantity": "the polarisation that reverses by the tetragonal structure, in μC/cm²", "methods_and_checks": ["DFT, from structures that the learned potential PET-MAD proposed. Each semilocal functional has its own relaxations, and any other method is a single point on those of r²SCAN+rVV10. The nearest checks against measurements follow, for r²SCAN+rVV10. The polarisation by the tetragonal route, against spontaneous ones inferred from Y-doped HfO2 films: 12% off on 3 values (mark 20%). This met our marks. That polarisation, against √3 times the remanent one of (111) HfO2 films with Ce, Y or Zr: 2.1 times as large on 5 values (mark 20%); the changes are 46% off; 2 of 2 go the right way. This missed our marks. A remanent value counts only the part of a film that is polar and switches."], "members": [{"member": "n = 0 (Hf16Zr16O64)", "r²SCAN+rVV10": 53.8, "r²SCAN": 52.0, "PBEsol": 54.5, "LDA": 56.7}, {"member": "n = 1 (Hf15Zr15LuTaO64)", "r²SCAN+rVV10": 53.7, "r²SCAN": 51.7, "PBEsol": 54.3, "LDA": 56.6}, {"member": "n = 2 (Hf14Zr14Lu2Ta2O64)", "r²SCAN+rVV10": 53.6, "r²SCAN": 51.7, "PBEsol": 54.2, "LDA": 56.5}, {"member": "n = 4 (Hf12Zr12Lu4Ta4O64)", "r²SCAN+rVV10": 53.7, "r²SCAN": 51.5, "PBEsol": 54.2, "LDA": 56.7}], "agreement": {"margin": 0.3, "all methods": {"on_each_member's_sign": {"agree": 4, "disagree": 0}, "on_each_pair's_order": {"agree": 0, "disagree": 0, "too_close_to_tell": 6}}, "r²SCAN against r²SCAN+rVV10": {"on_each_member's_sign": {"agree": 4, "disagree": 0}, "on_each_pair's_order": {"agree": 0, "disagree": 0, "too_close_to_tell": 6}, "mean_difference": -1.97, "mean_absolute_difference_as_percent_of_the_mean_size": 3.7, "mean_absolute_difference_in_changes_between_members_as_percent_of_their_mean_size": null}, "PBEsol against r²SCAN+rVV10": {"on_each_member's_sign": {"agree": 4, "disagree": 0}, "on_each_pair's_order": {"agree": 0, "disagree": 0, "too_close_to_tell": 6}, "mean_difference": 0.6, "mean_absolute_difference_as_percent_of_the_mean_size": 1.1, "mean_absolute_difference_in_changes_between_members_as_percent_of_their_mean_size": null}, "LDA against r²SCAN+rVV10": {"on_each_member's_sign": {"agree": 4, "disagree": 0}, "on_each_pair's_order": {"agree": 0, "disagree": 0, "too_close_to_tell": 6}, "mean_difference": 2.93, "mean_absolute_difference_as_percent_of_the_mean_size": 5.4, "mean_absolute_difference_in_changes_between_members_as_percent_of_their_mean_size": null}}}, {"quantity": "the polarisation that reverses across the cation planes, in μC/cm²", "methods_and_checks": ["DFT, from structures that the learned potential PET-MAD proposed. Each semilocal functional has its own relaxations, and any other method is a single point on those of r²SCAN+rVV10. The nearest checks against measurements follow, for r²SCAN+rVV10. The polarisation by the tetragonal route, against spontaneous ones inferred from Y-doped HfO2 films: 12% off on 3 values (mark 20%). This met our marks. That polarisation, against √3 times the remanent one of (111) HfO2 films with Ce, Y or Zr: 2.1 times as large on 5 values (mark 20%); the changes are 46% off; 2 of 2 go the right way. This missed our marks. A remanent value counts only the part of a film that is polar and switches."], "members": [{"member": "n = 0 (Hf16Zr16O64)", "r²SCAN+rVV10": 67.3, "r²SCAN": 68.5, "PBEsol": 67.0, "LDA": 66.7}, {"member": "n = 1 (Hf15Zr15LuTaO64)", "r²SCAN+rVV10": 67.4, "r²SCAN": 68.7, "PBEsol": 67.1, "LDA": 66.8}, {"member": "n = 2 (Hf14Zr14Lu2Ta2O64)", "r²SCAN+rVV10": 67.3, "r²SCAN": 68.6, "PBEsol": 66.9, "LDA": 66.7}, {"member": "n = 4 (Hf12Zr12Lu4Ta4O64)", "r²SCAN+rVV10": 67.2, "r²SCAN": 68.6, "PBEsol": 66.9, "LDA": 66.5}], "agreement": {"margin": 0.3, "all methods": {"on_each_member's_sign": {"agree": 4, "disagree": 0}, "on_each_pair's_order": {"agree": 0, "disagree": 0, "too_close_to_tell": 6}}, "r²SCAN against r²SCAN+rVV10": {"on_each_member's_sign": {"agree": 4, "disagree": 0}, "on_each_pair's_order": {"agree": 0, "disagree": 0, "too_close_to_tell": 6}, "mean_difference": 1.3, "mean_absolute_difference_as_percent_of_the_mean_size": 1.9, "mean_absolute_difference_in_changes_between_members_as_percent_of_their_mean_size": null}, "PBEsol against r²SCAN+rVV10": {"on_each_member's_sign": {"agree": 4, "disagree": 0}, "on_each_pair's_order": {"agree": 0, "disagree": 0, "too_close_to_tell": 6}, "mean_difference": -0.325, "mean_absolute_difference_as_percent_of_the_mean_size": 0.5, "mean_absolute_difference_in_changes_between_members_as_percent_of_their_mean_size": null}, "LDA against r²SCAN+rVV10": {"on_each_member's_sign": {"agree": 4, "disagree": 0}, "on_each_pair's_order": {"agree": 0, "disagree": 0, "too_close_to_tell": 6}, "mean_difference": -0.625, "mean_absolute_difference_as_percent_of_the_mean_size": 0.9, "mean_absolute_difference_in_changes_between_members_as_percent_of_their_mean_size": null}}}]}